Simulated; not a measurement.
{"formula": "FrY3F10", "space_group": "Fm-3m", "property": "relaxed structure and formation energy", "method": {"name": "r²SCAN", "program": "dft", "known_error": "On oxides and halides in our tests, it missed measured formation enthalpies by 0.07 eV per atom and volumes by 1% on average."}, "notes": ["A learned potential took the relaxation's first steps, and DFT finished it. No distortion of lower symmetry was looked for, except any that an order of spins or orbitals brings, so the crystal may be unstable against one.", "The values with spin–orbit coupling rest on a further run, with no atom moved. All the others leave it out.", "The hull is built from a list of measured and predicted phases of these elements, in the same method. Most of those were relaxed by a learned potential and then loosely by DFT, which in a few left the potential's cell as it was.", "A label such as F1 counts that element's sites, in the structure's order.", "Our list of phases has no other structure of this formula, so none was compared.", "Nearly all the compounds of Fr from which the hull is built are copies of like elements' compounds, so a missing competing phase is likelier than usual.", "Francium has no stable isotope, so this crystal is radioactive.", "The gap of a halide in r²SCAN is typically 25 to 35% too narrow, by our tests.", "With spin–orbit coupling a gap in r²SCAN is usually too narrow, so it needn't be nearer the real one than the gap without."], "values": {"formation_energy_eV_per_atom": -4.265, "energy_above_hull_meV_per_atom": 0, "band_gap_eV": 7.83, "gap_is_direct": false, "least_direct_gap_eV": 7.85, "density_g_per_cm3": 5.59, "volume_Å3_per_atom": 14.42, "magnetic_order": "none", "formation_energy_with_spin_orbit_eV_per_atom": -4.265, "band_gap_with_spin_orbit_eV": 7.29, "least_direct_gap_with_spin_orbit_eV": 7.34, "dimensions_of_bonding": 3, "is_polar": false, "nearest_neighbours_Å": {"Y–F": 2.23, "Fr–F": 2.89}, "neighbours": {"Fr": "16 F (4 at 2.89 and 12 at 3.26 Å)", "Y": "8 F (4 at 2.23 and 4 at 2.37 Å) [YF₈ square antiprism]", "F1": "3 Y at 2.37 Å and 1 Fr at 2.89 Å", "F2": "2 Y at 2.23 Å (151° apart) and 2 Fr at 3.26 Å"}, "shortest_distances_of_other_pairs_Å": {"Y–Y": 3.99}, "lowest_mixture_of_other_formulas": [{"formula": "FrY2F7", "space_group": "Cmmm", "share_of_atoms": 0.714, "formation_energy_eV_per_atom": -4.176, "structure_is_by_analogy": true}, {"formula": "YF3", "space_group": "Pnma", "share_of_atoms": 0.286, "formation_energy_eV_per_atom": -4.486, "structure_is_from": "the Materials Project"}], "energy_above_that_mixture_meV_per_atom": -1}, "structure": {"cell": {"a": 11.733}, "sites": [["Fr", "8c", 0.25, 0.25, 0.25], ["Y", "24e", 0.2598, 0, 0], ["F", "32f", 0.3924, 0.3924, 0.3924], ["F", "48h", 0, 0.1638, 0.1638]], "relaxed_in": "r²SCAN", "before_relaxation": {"source": "a guess, made by putting other elements into another crystal's structure, with its cell estimated from like compounds, by learned potentials and a fit to DFT's volumes", "space_group": "Fm-3m", "cell": {"a": 11.749}, "sites": [["Fr", "8c", 0.25, 0.25, 0.25], ["Y", "24e", 0.26, 0, 0], ["F", "32f", 0.3912, 0.3912, 0.3912], ["F", "48h", 0, 0.1647, 0.1647]]}}, "notes_on_the_results": {"notes": ["Through its 8 F, Y shares edges with 4 Y, and corners with 4 Y. That count leaves out Fr.", "The formation energy is relative to bcc Fr (a calculated form, as the solid has never been made), hcp Y (ferromagnetic in r²SCAN, unlike the real metal; the moments lower that metal by about 40 meV per Y atom) and F₂ molecules.", "The relaxed crystal is itself among the listed phases, one built by analogy with a form of KY₃F₁₀.", "No moments survive from a start with parallel spins.", "The band gap is indirect, from a point near k = (0.4, 0.4, 0) to Γ. The least direct gap lies at Γ. Here k is in the reciprocal axes of the conventional cell."]}, "run_times": {"relaxation_and_ground_state": ["The learned potential PET-MAD, first guess at the structure, which DFT may not use (28 atoms): 16 s on 4 vCPUs (AMD EPYC).", "r²SCAN single point, 3 runs (28 atoms): from 11 s (16 k-points) to 34 s (3×3×3 k-mesh, spin-polarised) on 4 vCPUs (Intel Xeon), summing to 66 s.", "r²SCAN relaxation (28 atoms, 3×3×3 k-mesh, 4 steps): 45 s on 4 vCPUs (Intel Xeon).", "r²SCAN single point with band energies (28 atoms, 3×3×3 k-mesh, bands at 22 k-points): 19 s on 16 vCPUs (Intel Xeon).", "r²SCAN single point with band energies (28 atoms, 3×3×3 k-mesh, bands at 12 k-points): 25 s on 4 vCPUs (Intel Xeon).", "r²SCAN+SOC single point with band energies, 2 runs (28 atoms, 16 k-points): 43 s (bands at 8 k-points) and 7.8 min (with a search for the band edges over many further k-points) on 16 vCPUs.", "Together these used 2.5 vCPU-hours."]}}